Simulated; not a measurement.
{"formula": "CuMgAs2O7", "space_group": "P2_1/c", "property": "magnetic ground state among collinear orders", "method": {"name": "r²SCAN+U (U = 3 eV on Cu)", "program": "dft", "known_error": "It can choose the wrong order, or give one to a crystal that really has none, and on three antiferromagnets of divalent Cu in our tests, r²SCAN with a U made the strongest coupling 1.3 to 1.9 times the measured one. Its competing phases and elements may have used any of our builds. Put on one zero, their energies agreed within 0.13 meV per atom in nine of ten, but about one magnetic run in fifty ended in another state."}, "notes": ["The moments are spins alone, and a site's is that within a sphere whose radius is about 0.4 of its atom's shortest bond.", "A label such as O1 counts that element's sites, in the structure's order.", "In our tests on ten oxides and oxychlorides of divalent Cu, the gap in r²SCAN with a U missed measured ones by 0.4 eV on average, and was from 1.0 too narrow to 0.4 too wide."], "caution": "Some of these results are doubtful; see the notes after them.", "structure": {"cell": {"a": 7.111, "b": 8.433, "c": 9.57, "beta": 113.23}, "sites": [["Cu", "4e", 0.2039, 0.0624, 0.3346], ["Mg", "4e", 0.2642, 0.0685, 0.8907], ["As", "4e", 0.0362, 0.7242, 0.9668], ["As", "4e", 0.4535, 0.7325, 0.2661], ["O", "4e", 0.0099, 0.0775, 0.6619], ["O", "4e", 0.0665, 0.6012, 0.3995], ["O", "4e", 0.1339, 0.2346, 0.4513], ["O", "4e", 0.2636, 0.6529, 0.1028], ["O", "4e", 0.3483, 0.2431, 0.2887], ["O", "4e", 0.3931, 0.592, 0.8119], ["O", "4e", 0.4861, 0.5923, 0.3963]], "relaxed_in": "r²SCAN+U (U = 3 eV on Cu)", "starting_structure": "a calculated one from the Materials Project"}, "values": {"magnetic_order": "antiferromagnetic", "kind_of_order_is_decided_in_this_method": true, "net_moment_μB_per_formula_unit": 0.0, "site_moments_μB": {"Cu": [0.75, -0.75], "O1": [0.06, -0.06], "O3": [0.04, -0.04], "O5": [0.04, -0.04]}, "list_of_orders": [{"order": "the ground state's order (spins opposed in all of the Cu–Cu pairs at 4.28 Å, all at 5.01 Å and all at 5.17 Å)", "energy_meV_per_magnetic_atom": -5.2}, {"order": "spins opposed in none of the Cu–Cu pairs at 4.28 Å, none at 5.01 Å and all at 5.17 Å", "energy_meV_per_magnetic_atom": -5.2}, {"order": "spins opposed in all of the Cu–Cu pairs at 4.28 Å, none at 5.01 Å and none at 5.17 Å", "energy_meV_per_magnetic_atom": -4.7}, {"order": "spins opposed in none of the Cu–Cu pairs at 4.28 Å, all at 5.01 Å and none at 5.17 Å", "energy_meV_per_magnetic_atom": -4.6}, {"order": "parallel spins", "energy_meV_per_magnetic_atom": 0}]}, "ground_state": {"method": "r²SCAN+U", "program": "dft", "energy_above_hull_meV_per_atom": 2}, "notes_on_the_results": {"notes": ["By their coarse meshes of k-points, the list's energies can be several meV off.", "Spins are opposed in all of the Cu–Cu pairs at 4.28 Å and in all at 5.01 Å. The spins form alternating (100) layers, 2.7 to 3.9 Å apart.", "This is the lowest state found from 14 collinear starts. The list's distances and energies, per Cu, are from rougher runs with fewer k-points, on the structure relaxed from parallel spins. With the full k-points, and relaxed only where that promised a gain, this state lies 5.2 meV per Cu below parallel spins. Relaxing this order promised next to no gain, so its structure is the one to which the parallel start relaxed. The list leaves out further states, from −2.9 up.", "The electrons with a U may settle in several states, and this is the lowest that a search found in this cell."]}}